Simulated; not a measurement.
{"formula": "Fe2CoPt3", "space_group": "Cmmm", "property": "relaxed structure and formation energy", "method": {"name": "r²SCAN", "program": "our DFT code", "known_error": "On magnetic metals in our tests, it missed measured formation enthalpies by 0.08 eV per atom and volumes by 2% on average. Its competing phases and elements may have used any of our builds. Put on one zero, their energies agreed within 0.13 meV per atom in nine of ten, but about one magnetic run in fifty ended in another state."}, "notes": ["A learned potential took the relaxation's first steps, and DFT finished it. No distortion of lower symmetry was looked for, except any that an order of spins or orbitals brings, so the crystal may be unstable against one.", "The values with spin–orbit coupling rest on a further run, with no atom moved and the spins started along c. All the others leave it out. In our tests on six compounds, our DFT code and VASP differed by 0.01 eV per atom on average in the coupling's effect on the formation energy.", "The hull is built from a list of measured and predicted phases of these elements, in the same method. Most of those were relaxed by a learned potential and then loosely by DFT, which in a few left the potential's cell as it was.", "In our tests the cohesive energies of 22 transition metals missed by 0.4 eV per atom on average, and a compound carries its elements' errors in proportion.", "The states at the Fermi level are averaged over about 0.1 eV.", "A label such as Fe1 counts that element's sites, in the structure's order.", "The formation energy is relative to ferromagnetic bcc Fe, ferromagnetic fcc Co (lower in r²SCAN than its usual form) and fcc Pt.", "Our list of phases has no other structure of this formula, so none was compared.", "r²SCAN puts the magnetic metals Cr, Fe and Co too low in energy beside many of their compounds, so one that has been made can seem unstable, most of all where that element is among its competing phases. In our tests, the formation energies of CoSb, Co₂P, Zr₂Co, HfCo₂, FeGe, FeSi and Cr₃Si lay about 0.1 to 0.2 eV per atom above measured ones, but those of Pt's alloys with Cr or Fe (CrPt₃, FePt, FePt₃ and Fe₃Pt) lay about as far below.", "r²SCAN can give a metal moments that are too large, or that the real one lacks, and can choose the wrong order."], "structure": {"cell": {"a": 3.827, "b": 11.554, "c": 7.458}, "sites": [["Fe", "2a", 0, 0, 0], ["Fe", "2d", 0, 0, 0.5], ["Fe", "4i", 0, 0.3337, 0], ["Co", "4j", 0, 0.331, 0.5], ["Pt", "4l", 0, 0.5, 0.2517], ["Pt", "8n", 0, 0.1668, 0.252]], "relaxed_in": "r²SCAN", "before_relaxation": {"source": "a calculated one from the Alexandria database", "space_group": "Cmmm", "cell": {"a": 3.852, "b": 11.554, "c": 7.506}, "sites": [["Fe", "2a", 0, 0, 0], ["Fe", "2d", 0, 0, 0.5], ["Fe", "4i", 0, 0.3342, 0], ["Co", "4j", 0, 0.3311, 0.5], ["Pt", "4l", 0, 0.5, 0.2521], ["Pt", "8n", 0, 0.167, 0.2522]]}}, "values": {"formation_energy_eV_per_atom": -0.285, "energy_above_hull_meV_per_atom": 24, "cohesive_energy_eV_per_atom": 5.47, "band_gap_eV": 0.0, "states_at_fermi_level_per_eV_per_atom": 0.65, "unenhanced_sommerfeld_coefficient_mJ_per_K2_per_mol_of_atoms": 1.52, "density_g_per_cm3": 15.22, "volume_Å3_per_atom": 13.74, "magnetic_order": "ferromagnetic", "kind_of_order_is_decided_in_this_method": true, "net_moment_μB_per_formula_unit": 9.55, "formation_energy_with_spin_orbit_eV_per_atom": -0.271, "band_gap_with_spin_orbit_eV": 0.0, "states_at_fermi_level_with_spin_orbit_per_eV_per_atom": 0.65, "dimensions_of_bonding": 3, "is_polar": false, "nearest_neighbours_Å": {"Co–Pt": 2.65, "Fe–Pt": 2.66}, "neighbours": {"Fe1": "8 Pt (4 at 2.68 and 4 at 2.69 Å) and 4 Fe at 2.71 Å [cuboctahedron]", "Fe2": "8 Pt (4 at 2.66 and 4 at 2.67 Å) and 4 Co at 2.73 Å [cuboctahedron]", "Fe3": "8 Pt (4 at 2.68 and 4 at 2.69 Å) and 4 Fe (2 at 2.71 and 2 at 2.72 Å) [cuboctahedron]", "Co": "8 Pt (2 at 2.65, 4 at 2.66 and 2 at 2.69 Å), 2 Co at 2.68 Å and 2 Fe at 2.73 Å [cuboctahedron]", "Pt1": "6 Fe (2 at 2.66, 2 at 2.68 and 2 at 2.69 Å), 2 Co at 2.69 Å and 4 Pt at 2.72 Å [cuboctahedron]", "Pt2": "3 Co (1 at 2.65 and 2 at 2.66 Å), 5 Fe (1 at 2.67, 2 at 2.68 and 2 at 2.69 Å) and 4 Pt (2 at 2.71 and 2 at 2.72 Å) [cuboctahedron]"}, "lowest_mixture_of_other_formulas": [{"formula": "FeCoPt2", "space_group": "P4/mmm", "share_of_atoms": 0.667, "formation_energy_eV_per_atom": -0.293, "structure_is_from": "OQMD"}, {"formula": "FePt", "space_group": "P4/mmm", "share_of_atoms": 0.333, "formation_energy_eV_per_atom": -0.341, "structure_is_from": "the Materials Project"}], "energy_above_that_mixture_meV_per_atom": 24}, "notes_on_the_results": {"notes": ["The relaxed crystal is itself among the listed phases, one from Alexandria."]}, "run_times": {"relaxation_and_ground_state": ["The learned potential PET-OMat, first guess at the structure, which DFT may not use (12 atoms): 12 s on 4 vCPUs (AMD EPYC).", "Our DFT code, r²SCAN single point, 3 runs (12 atoms): from 15 s (300 k-points, light settings) to 17 s (48 k-points, spin-polarised) on 4 vCPUs (AMD EPYC), summing to 49 s.", "Our DFT code, r²SCAN single point, 43 runs (spin-polarised): from 12 s (12 atoms, 300 k-points, light settings) to 87 s (24 atoms, 150 k-points, light settings) on 16 vCPUs, summing to 25 min.", "Our DFT code, r²SCAN relaxation, 10 runs (spin-polarised): from 25 s (12 atoms, 240 k-points, 6 steps) to 99 s (24 atoms, 300 k-points, 4 steps) on 16 vCPUs, summing to 8.9 min.", "Our DFT code, r²SCAN single point with band energies (12 atoms, 600 k-points, bands at 204 k-points, spin-polarised): 50 s on 16 vCPUs (AMD EPYC).", "Our DFT code, r²SCAN single point with density of states (12 atoms, 108 k-points, 864-point k-mesh for the density of states, spin-polarised): 23 s on 16 vCPUs (AMD EPYC).", "Our DFT code, r²SCAN+SOC single point with density of states (12 atoms, 108 k-points, 864-point k-mesh for the density of states): 53 s on 16 vCPUs (AMD EPYC).", "Together these used 9.8 vCPU-hours."]}}